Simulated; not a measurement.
{"formula": "CuCl", "space_group": "F-43m", "property": "the band gap in LAK, TASK, mTASK or HLE17, semilocal stand-ins for a hybrid", "method": {"name": "a meta-GGA made for gaps, starting from the crystal as relaxed in r²SCAN", "program": "VASP 6.6.1", "settings": {"functional": "LAK"}, "run_in": "LAK", "in_general": "Each meta-GGA is self-consistent on the ground state's structure and magnetic order, without spin–orbit coupling. In our tests against measured gaps, mean errors for s–p semiconductors and wide-gap insulators were: TASK +0.1 and −0.5 eV, mTASK +0.4 and +0.5, LAK −0.2 and −2.4, HLE17 −0.3 and −1.7, and r²SCAN −0.6 and −2.5. All were low for oxides with empty d shells, and TASK averaged −0.7 in oxides and fluorides. VASP gives the levels, and our own scripts find the band edges. Any check in GPAW calls Libxc through a wrapper of our own for LAK and HLE17, and makes some of its PAW files afresh."}, "structure": {"cell": {"a": 5.357}, "sites": [["Cu", "4a", 0, 0, 0], ["Cl", "4c", 0.25, 0.25, 0.25]], "relaxed_in": "r²SCAN", "starting_structure": "a measured one from the Crystallography Open Database"}, "values": {"band_gap_in_LAK_in_eV": 1.2, "excess_of_the_least_direct_gap_over_the_band_gap_in_LAK_in_eV": 0}, "notes_on_the_results": {"notes": ["Band gap in LAK, by VASP, on the structure that r²SCAN gave: 1.20 eV, direct, at Γ.", "Band gap in r²SCAN itself, by our DFT code in the ground state: 0.97 eV, direct, at Γ."]}, "run_times": {"this_calculation": ["VASP, LAK ground state and band-edge search (2 atoms, 8×8×8 k-mesh): 47 s on 16 vCPUs (Intel Xeon)."]}}